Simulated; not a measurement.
{"material": "amorphous SiO₂/largely crystalline HfO₂ with an oxide layer of 75% Pr and 25% Sc", "family": "dipole layers between amorphous silica and largely crystalline hafnia", "design": {"dopant": "Pr", "codopant": "Sc", "share": 25}, "added_cations_1e14_per_cm2": {"Pr": 5.44, "Sc": 1.81}, "method": "Learned potentials made this structure. NEP89 quenched the two films, and PET-MAD relaxed them, and then, with every mass set to 25 u, melted the middle of the stack at 5000 K, held it at 3200 K for 4.5 ps, cooled it to 1400 K in 9 ps and then to 100 K, and relaxed it. r²SCAN in our DFT code at 500 eV (PAW, Γ point, dipole correction) then relaxed it for up to 12 steps, towards 0.12 eV/Å. Atoms tagged 0 stayed where the potentials put them, and those tagged 2 moved as one body. The undoped stacks' and crystalline oxides' values were calculated beforehand in our DFT code, with the same PAW files. A threshold shift is the vacuum step of a blank, which is the same stack with a layer of HfO₂, less this stack's. The learned potential is poor for open 4f shells, so it melted La in place of Pr, and only the DFT relaxation tells the two apart. There Pr is trivalent, with its 4f electrons held in the core, so their levels are left out of the gap.", "check_against_measurements": "This method missed its check: for six elements, differences between mean shifts were 0.32 V off, where 0.25 was allowed and predicting no change gives 0.44. That supports a large change's direction, and not its size. The other quantities are unchecked. No measured shift was compared for Pr. Measured with Sc alone, in other stacks: −0.05 V for a whole film of its oxide, with fixed charge taken out (Adachi et al., ECS Transactions 11(4), 157, 2007).", "limits": "There is no silicon channel, gate metal or fixed charge, and the layer was put at the interface by hand. The potentials have no explicit long-range electrostatics. PET-MAD's energies favour large dipoles more than r²SCAN's do, so it probably exaggerates differences between layers. The slab's free faces can set its gap. The melt's height is fixed by an assumed volume for each oxide, which the added thickness mostly repeats.", "note": "This is one small glass. Its step scatters from glass to glass by 0.6 to 1.2 V, depending on the layer, so only the mean of many is a prediction. A state's shares are as our DFT code divides it among the atoms, and another division would give other shares.", "caution": "Some of these results are doubtful; see the notes after them.", "zero_of_the_shifts": "The blank only adds HfO₂ to HfO₂, which should shift nothing, yet its vacuum step lies 0.26 ± 0.05 V from that of the stack with no layer, for an unknown cause. So the zero of these shifts is unsure by about that much, and those from the blank were mostly more negative than the measured ones.", "threshold_shift_of_all_cells_V": {"mean": -0.651, "standard_error": 0.072, "cells": 128, "mean_from_the_stack_with_no_layer": -0.387}, "r2SCAN": {"vacuum_step_hafnia_less_silica_eV": 0.853, "slab_gap_eV": 3.263, "highest_filled_state_shares": {"O": 0.94, "Si": 0.0, "Hf": 0.05, "Pr": 0.0, "Sc": 0.0}, "lowest_empty_state_shares": {"O": 0.69, "Si": 0.21, "Hf": 0.0, "Pr": 0.1, "Sc": 0.0}, "threshold_shift_V": -2.759, "largest_force_left_eV_per_angstrom": 0.108, "dopants": {"Pr": {"effective_coordination_number": 5.4, "oxygen_bond_angstrom": 2.41, "share_of_its_oxygens_on_Si": 0.47, "share_of_its_oxygens_on_Hf": 0.63}, "Sc": {"effective_coordination_number": 4.18, "oxygen_bond_angstrom": 2.014, "share_of_its_oxygens_on_Si": 0.75, "share_of_its_oxygens_on_Hf": 0.12}}, "Si_O_Si_bridges": 39, "oxygens_on_one_Si": 18, "O_O_bonds": 0}, "structure_from_the_learned_potentials": {"cell_angstrom": [10.5, 10.5, 29.0], "elements": "O O O O O Si O Si O O O O Si O Si O Si O Si O O O O Si O Si Si Si O Si O O O Si O Si Si O Si Si O O Si O O Si O Si O O O O O O O Si Si O O O O Si O O O O O O Si O O Si O Hf O O O O Hf Hf O O Hf O O Hf O O Hf O Hf O O O O O Hf O Hf O O O O O O O Hf O O O Hf Hf Hf O O Hf O Hf Hf O O O Hf Hf Hf O O O O O O Hf Hf Hf O O Hf O O O O O O Hf Pr O Pr O Pr O Pr O Pr Sc O O O O O Pr O Sc O O", "tags": "00010111010101100110000000010110111000000010110111001100010111111011110112222121121122112121222212112222122121122112121222111122211211121111121211111111111111111111", "positions_angstrom": [[1.98, 3.914, 7.922], [7.871, 2.614, 8.04], [5.545, 5.747, 6.544], [5.072, 7.737, 10.252], [4.013, 0.08, 5.964], [2.884, 1.965, 11.423], [1.878, 2.531, 12.533], [1.271, 5.966, 11.347], [9.98, 6.447, 5.162], [3.93, 4.807, 15.288], [4.756, 4.007, 8.312], [5.864, 1.712, 9.782], [0.583, 4.335, 8.652], [6.881, 9.64, 9.962], [3.651, 7.91, 11.133], [0.914, 9.46, 8.902], [7.845, 2.907, 6.425], [0.73, 5.084, 10.064], [2.188, 10.303, 9.516], [8.814, 4.104, 5.904], [8.344, 1.584, 5.59], [6.611, 7.559, 8.221], [1.002, 4.284, 5.509], [5.262, 9.753, 6.58], [1.362, 9.98, 6.388], [8.335, 0.04, 6.112], [10.143, 5.045, 6.003], [4.016, 0.867, 13.808], [5.351, 8.254, 5.957], [8.234, 5.019, 16.131], [4.051, 1.1, 12.167], [2.798, 0.661, 8.216], [7.715, 4.739, 17.7], [6.992, 0.744, 10.564], [9.197, 6.337, 16.457], [9.176, 7.733, 5.801], [5.084, 4.227, 6.742], [10.095, 8.07, 7.098], [2.203, 3.553, 6.334], [0.196, 9.522, 7.453], [6.27, 3.27, 6.174], [4.989, 9.603, 8.167], [3.837, 3.227, 15.752], [9.394, 0.018, 7.367], [8.483, 1.283, 10.095], [5.007, 3.139, 9.707], [2.123, 1.965, 6.029], [10.169, 8.316, 12.677], [7.024, 0.755, 12.14], [5.731, 4.143, 10.736], [6.756, 10.362, 6.451], [8.835, 9.25, 5.183], [7.362, 0.933, 15.242], [4.008, 7.834, 12.682], [10.26, 2.956, 8.825], [2.582, 0.539, 6.616], [6.294, 7.138, 6.674], [3.1, 9.252, 10.337], [7.734, 7.048, 5.993], [0.063, 7.115, 11.519], [8.325, 3.944, 10.342], [7.167, 4.314, 11.481], [7.272, 3.546, 12.858], [2.608, 6.707, 10.779], [1.84, 0.937, 10.633], [10.331, 5.324, 7.605], [3.518, 2.914, 10.297], [7.208, 5.908, 11.781], [8.761, 2.692, 9.37], [6.876, 5.466, 15.381], [3.7, 4.014, 5.926], [5.802, 8.679, 9.179], [7.001, 2.108, 18.228], [1.746, 7.467, 22.31], [5.244, 0.784, 23.838], [10.496, 1.098, 22.011], [5.243, 3.591, 23.775], [3.283, 1.921, 18.711], [8.747, 2.217, 22.305], [6.572, 9.548, 15.609], [2.512, 0.26, 14.125], [1.744, 0.784, 23.833], [5.16, 1.22, 18.175], [8.785, 2.36, 20.201], [5.248, 8.844, 23.784], [5.247, 7.468, 22.314], [3.044, 5.09, 18.453], [1.768, 7.662, 20.128], [3.497, 10.133, 23.409], [1.666, 10.168, 19.244], [10.498, 10.135, 23.407], [1.562, 7.095, 16.341], [3.496, 1.099, 22.017], [8.746, 6.032, 23.835], [5.241, 6.031, 23.837], [7.0, 8.876, 21.832], [1.847, 1.026, 17.578], [10.496, 6.351, 22.015], [10.384, 3.509, 19.67], [5.214, 7.767, 20.196], [1.744, 6.031, 23.831], [3.496, 6.351, 22.015], [1.742, 3.592, 23.77], [6.995, 6.352, 22.022], [0.249, 5.247, 18.631], [3.489, 3.621, 21.82], [10.493, 4.88, 23.4], [3.655, 0.098, 17.041], [10.496, 8.872, 21.829], [8.763, 7.722, 20.231], [3.637, 3.618, 19.71], [3.492, 4.881, 23.401], [5.245, 2.217, 22.308], [8.661, 4.885, 20.022], [2.278, 2.711, 16.073], [6.997, 10.134, 23.413], [5.307, 2.377, 20.155], [1.745, 2.216, 22.302], [6.901, 8.929, 19.542], [1.749, 8.842, 23.779], [8.745, 3.593, 23.774], [10.491, 3.622, 21.817], [1.766, 6.596, 18.274], [10.25, 8.188, 16.104], [10.441, 9.162, 19.757], [5.455, 4.785, 19.45], [6.994, 3.625, 21.822], [6.996, 1.102, 22.024], [8.748, 8.844, 23.787], [0.286, 9.651, 12.073], [8.494, 9.087, 15.872], [6.994, 4.882, 23.406], [7.08, 3.576, 19.643], [3.565, 8.953, 19.691], [8.752, 10.062, 19.201], [8.751, 0.785, 23.834], [8.863, 6.328, 18.663], [5.145, 10.214, 19.623], [4.849, 2.988, 16.98], [5.357, 7.817, 15.503], [1.357, 5.215, 12.731], [3.505, 8.875, 21.828], [0.74, 10.018, 16.541], [8.747, 7.47, 22.315], [8.345, 7.322, 10.562], [9.979, 1.804, 13.759], [3.135, 8.836, 15.592], [4.298, 2.335, 14.439], [8.72, 1.016, 17.241], [10.377, 7.853, 18.224], [5.355, 6.064, 13.841], [3.498, 7.839, 18.022], [0.759, 3.806, 14.444], [7.946, 1.816, 13.605], [1.715, 2.988, 20.275], [6.44, 10.068, 17.5], [8.559, 8.297, 12.457], [5.001, 10.248, 14.409], [0.215, 8.001, 14.147], [5.286, 5.973, 17.518], [7.116, 7.419, 18.266], [0.907, 0.741, 12.969], [0.178, 2.142, 18.092], [9.107, 3.843, 15.465]]}, "structure_after_r2SCAN": {"cell_angstrom": [10.5, 10.5, 29.0], "elements": "O O O O O Si O Si O O O O Si O Si O Si O Si O O O O Si O Si Si Si O Si O O O Si O Si Si O Si Si O O Si O O Si O Si O O O O O O O Si Si O O O O Si O O O O O O Si O O Si O Hf O O O O Hf Hf O O Hf O O Hf O O Hf O Hf O O O O O Hf O Hf O O O O O O O Hf O O O Hf Hf Hf O O Hf O Hf Hf O O O Hf Hf Hf O O O O O O Hf Hf Hf O O Hf O O O O O O Hf Pr O Pr O Pr O Pr O Pr Sc O O O O O Pr O Sc O O", "tags": "00010111010101100110000000010110111000000010110111001100010111111011110112222121121122112121222212112222122121122112121222111122211211121111121211111111111111111111", "positions_angstrom": [[1.98, 3.914, 7.922], [7.871, 2.614, 8.04], [5.545, 5.747, 6.544], [5.059, 7.77, 10.251], [4.013, 0.08, 5.964], [2.922, 2.041, 11.382], [1.956, 2.572, 12.537], [1.264, 6.029, 11.252], [9.98, 6.447, 5.162], [3.914, 4.659, 14.857], [4.756, 4.007, 8.312], [5.884, 1.766, 9.77], [0.583, 4.335, 8.652], [6.892, 9.677, 9.932], [3.608, 7.902, 11.071], [0.914, 9.46, 8.902], [7.845, 2.907, 6.425], [0.699, 5.083, 10.041], [2.163, 10.333, 9.528], [8.814, 4.104, 5.904], [8.344, 1.584, 5.59], [6.611, 7.559, 8.221], [1.002, 4.284, 5.509], [5.262, 9.753, 6.58], [1.362, 9.98, 6.388], [8.335, 0.04, 6.112], [10.143, 5.045, 6.003], [4.191, 0.76, 13.585], [5.351, 8.254, 5.957], [8.199, 4.868, 15.689], [4.148, 1.166, 11.982], [2.798, 0.661, 8.216], [7.795, 4.588, 17.27], [7.007, 0.782, 10.569], [9.296, 6.096, 15.852], [9.176, 7.733, 5.801], [5.084, 4.227, 6.742], [10.095, 8.07, 7.098], [2.203, 3.553, 6.334], [0.196, 9.522, 7.453], [6.27, 3.27, 6.174], [4.989, 9.603, 8.167], [3.916, 3.146, 15.474], [9.394, 0.018, 7.367], [8.504, 1.283, 10.064], [5.018, 3.18, 9.711], [2.123, 1.965, 6.029], [10.258, 8.511, 12.316], [7.066, 0.84, 12.127], [5.742, 4.26, 10.655], [6.756, 10.362, 6.451], [8.835, 9.25, 5.183], [7.404, 0.788, 14.985], [3.869, 7.789, 12.632], [10.26, 2.956, 8.825], [2.582, 0.539, 6.616], [6.294, 7.138, 6.674], [3.059, 9.263, 10.334], [7.734, 7.048, 5.993], [0.149, 7.269, 11.209], [8.345, 3.986, 10.272], [7.188, 4.378, 11.387], [7.193, 3.606, 12.745], [2.652, 6.65, 10.654], [1.882, 1.033, 10.578], [10.331, 5.324, 7.605], [3.518, 3.043, 10.285], [7.256, 5.97, 11.677], [8.768, 2.692, 9.361], [6.797, 5.337, 15.084], [3.7, 4.014, 5.926], [5.808, 8.705, 9.194], [7.085, 1.966, 17.654], [1.885, 7.282, 21.737], [5.382, 0.599, 23.265], [10.634, 0.912, 21.439], [5.381, 3.406, 23.203], [3.385, 1.608, 18.3], [8.885, 2.032, 21.732], [6.677, 9.372, 15.207], [2.671, 0.183, 13.87], [1.882, 0.599, 23.26], [5.289, 1.017, 17.73], [8.922, 2.173, 19.599], [5.386, 8.659, 23.211], [5.386, 7.283, 21.742], [3.165, 4.987, 17.979], [1.88, 7.48, 19.566], [3.635, 9.948, 22.837], [1.799, 9.972, 18.744], [10.636, 9.95, 22.835], [1.617, 6.847, 15.764], [3.634, 0.913, 21.445], [8.885, 5.846, 23.262], [5.38, 5.845, 23.265], [7.138, 8.691, 21.26], [1.99, 0.826, 17.091], [10.634, 6.165, 21.443], [10.523, 3.339, 19.107], [5.324, 7.562, 19.564], [1.883, 5.846, 23.258], [3.634, 6.166, 21.442], [1.881, 3.406, 23.198], [7.134, 6.167, 21.45], [0.364, 5.035, 17.986], [3.628, 3.436, 21.248], [10.632, 4.695, 22.827], [3.821, -0.067, 16.526], [10.634, 8.686, 21.257], [8.917, 7.529, 19.68], [3.789, 3.429, 19.104], [3.63, 4.696, 22.829], [5.383, 2.031, 21.736], [8.837, 4.715, 19.524], [2.367, 2.598, 15.709], [7.136, 9.949, 22.841], [5.459, 2.184, 19.592], [1.883, 2.031, 21.729], [7.03, 8.746, 19.008], [1.888, 8.657, 23.206], [8.883, 3.407, 23.201], [10.629, 3.437, 21.244], [1.87, 6.426, 17.719], [10.355, 8.034, 15.618], [10.589, 8.956, 19.227], [5.585, 4.634, 19.071], [7.132, 3.44, 21.25], [7.134, 0.917, 21.451], [8.886, 8.658, 23.214], [0.269, 9.867, 11.681], [8.598, 8.903, 15.364], [7.132, 4.696, 22.834], [7.204, 3.423, 19.097], [3.672, 8.798, 19.138], [8.898, 9.863, 18.714], [8.889, 0.6, 23.262], [9.007, 6.132, 18.156], [5.256, 10.042, 19.164], [4.788, 3.078, 16.838], [5.429, 7.659, 15.111], [1.228, 5.319, 12.65], [3.643, 8.689, 21.255], [0.824, 9.819, 16.126], [8.886, 7.285, 21.742], [8.407, 7.302, 10.374], [10.078, 1.743, 13.7], [3.219, 8.621, 15.054], [4.577, 2.128, 14.363], [8.861, 0.796, 16.869], [10.496, 7.651, 17.682], [5.339, 5.929, 13.515], [3.56, 7.699, 17.439], [0.782, 3.823, 14.37], [8.037, 1.965, 13.602], [1.854, 2.871, 19.692], [6.595, 9.837, 17.119], [8.649, 8.402, 12.205], [5.152, 10.04, 13.96], [0.497, 8.237, 13.705], [5.37, 5.915, 17.19], [7.291, 7.25, 17.727], [0.982, 0.726, 12.881], [0.317, 1.98, 17.518], [8.924, 3.604, 14.998]]}, "notes_on_the_results": {"known_limit": "Where our DFT code holds a lanthanide's 4f shell in the core, it uses pslibrary's PAW files with an added f projector. That projector was set by agreement with VASP, so a repeat in VASP isn't wholly independent. "}, "run_times": ["melt and quench of 2 cells with the learned potential PET-MAD, 64 runs (164 atoms): 2,229 to 6,141 s each on 4 vCPUs (AMD EPYC, Intel Xeon).", "r²SCAN relaxation in our DFT code, 128 runs (164 atoms): 141 to 1,591 s each on 16 vCPUs (AMD EPYC, Intel Xeon).", "HSE06 single point in our DFT code, 4 runs (164 atoms): 401 to 1,098 s each on 16 vCPUs (AMD EPYC, Intel Xeon)."]}